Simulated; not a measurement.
{"formula": "CuAuSeS3", "space_group": "P2_1/m", "property": "electric field gradients and quadrupole couplings", "method": {"name": "r²SCAN", "program": "dft", "known_error": "These runs use's own PAW data, which differ from the ground state's."}, "notes": ["The gradients are for atoms at rest. Vzz is the tensor's principal value of largest size. A coupling is the size of eQVzz/h, for the isotope's tabulated quadrupole moment Q (Stone, IAEA, INDC(NDS)-0833, 2021). A site's number counts its element's sites in the structure's order.", "Spin–orbit coupling is left out, which can move the gradients at and beside Au. In our tests it moved some heavy elements' by next to nothing, and Bi's in Bi₂Se₃ by over half.", "The remaining notes are on the crystal's structure and ground state.", "r²SCAN puts Cu's and Ag's filled d levels too high, so such a compound's gap is typically 0.6 to 1.1 eV too narrow, and can close."], "values": {"sites": {"Cu": {"Vzz_1e21_V_per_m2": -1.54, "asymmetry": 0.26, "isotope": "63Cu", "quadrupole_coupling_size_MHz": 8.19, "highest_NQR_line_MHz": 4.14}, "Au": {"Vzz_1e21_V_per_m2": 22.2, "asymmetry": 0.13, "Vzz_axis": "at 89° to its shortest bond (to S)", "isotope": "197Au", "quadrupole_coupling_size_MHz": 293, "highest_NQR_line_MHz": 147}, "Se": {"Vzz_1e21_V_per_m2": -36.1, "asymmetry": 0.09}, "S1": {"Vzz_1e21_V_per_m2": -24.4, "asymmetry": 0.51, "isotope": "33S", "quadrupole_coupling_size_MHz": 40.9, "highest_NQR_line_MHz": 21.3}, "S2": {"Vzz_1e21_V_per_m2": 20.3, "asymmetry": 0.78, "isotope": "33S", "quadrupole_coupling_size_MHz": 34.1, "highest_NQR_line_MHz": 18.7}}}, "structure": {"cell": {"a": 4.621, "b": 6.937, "c": 7.746, "beta": 96.67}, "sites": [["Cu", "2e", 0.4333, 0.25, 0.3497], ["Au", "2a", 0, 0, 0], ["Se", "2e", 0.6463, 0.25, 0.0762], ["S", "2e", 0.5919, 0.25, 0.6392], ["S", "4f", 0.1271, 0.5137, 0.3071]], "relaxed_in": "r²SCAN", "starting_structure": "a calculated one from the Open Quantum Materials Database"}, "ground_state": {"method": "r²SCAN", "program": "dft", "energy_above_hull_meV_per_atom": 47, "magnetic_order": "none"}, "notes_on_the_results": {"notes": ["Among the atoms of Au, Vzz lies along 2 different directions.", "By Löwdin's projections in the DFT code, Au's d orbitals hold 9.44 electrons, and dxy + dx²−y² − (dxz + dyz)/2 − dz² is −0.38, with z along the axis of Vzz. These counts move charge from anions to cations, so they compare only between sites with like neighbours, and to about 0.03 electron. A positive imbalance makes Vzz more positive, but uneven p orbitals, which aren't counted, often outweigh it.", "The gradient at Au is less sure than the known error says. Those of linear gold(I) were 11 to 38% too small, and those of square-planar gold(III) up to 1.9 mm/s off, most of all where the measured one is near zero."]}, "run_times": {"this_property": ["r²SCAN single point with electric field gradients (12 atoms, 160 k-points): 42 s on 4 vCPUs (Intel Xeon).", "r²SCAN single point (12 atoms, 160 k-points): 33 s on 4 vCPUs (AMD EPYC).", "Together these used 5.0 vCPU-minutes."]}}